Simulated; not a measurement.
{"formula": "RbBiSn2Cl8", "space_group": "P-1", "property": "relaxed structure and formation energy", "method": {"name": "r²SCAN+rVV10", "program": "dft"}, "notes": ["The values with spin–orbit coupling rest on a further run, with no atom moved. All the others leave it out. In our tests on four compounds of Pb, formation energies lay 0.12 eV per atom below measured enthalpies on average without the coupling, and 0.03 below with it.", "The hull is built from a list of measured and predicted phases of these elements, in the same method. Most of those were relaxed by a learned potential and then loosely by DFT, which in a few left the potential's cell as it was.", "Without spin–orbit coupling, which lowers free atoms of Tl, Pb, Bi and Po, the cohesive energy is too high.", "A label such as Cl1 counts that element's sites, in the structure's order.", "The formation energy is relative to bcc Rb, rhombohedral Bi, grey Sn and Cl₂ molecules.", "Our list of phases has no other structure of this formula, so none was compared.", "Without spin–orbit coupling, the gap in r²SCAN+rVV10 of a compound of Pb, Bi or Po can be far wider than the real one, as it is in PbTe and Bi₂Te₃.", "With spin–orbit coupling a gap in r²SCAN+rVV10 is usually too narrow, so it needn't be nearer the real one than the gap without."], "caution": "Some of these results are doubtful; see the notes after them.", "values": {"formation_energy_eV_per_atom": -1.377, "energy_above_hull_meV_per_atom": 57, "cohesive_energy_eV_per_atom": 3.11, "band_gap_eV": 2.96, "gap_is_direct": false, "least_direct_gap_eV": 3.15, "density_g_per_cm3": 3.62, "volume_Å3_per_atom": 31.13, "magnetic_order": "none", "formation_energy_with_spin_orbit_eV_per_atom": -1.336, "band_gap_with_spin_orbit_eV": 2.13, "least_direct_gap_with_spin_orbit_eV": 2.33, "dimensions_of_bonding": 3, "is_polar": false, "nearest_neighbours_Å": {"Sn–Cl": 2.52, "Bi–Cl": 2.69, "Rb–Cl": 3.19}, "neighbours": {"Rb": "6 Cl (2 at 3.19, 2 at 3.23 and 2 at 3.26 Å)", "Bi": "6 Cl (2 at 2.69, 2 at 2.73 and 2 at 2.75 Å) [BiCl₆ octahedron, angles 85 to 95°]", "Sn": "5 Cl (4 at 2.52 to 2.86 and 1 at 3.22 Å) [1 more Cl at 3.33 Å]", "Cl1 and Cl3": "1 Bi at 2.69 to 2.73 Å, 1 Sn at 2.78 to 2.86 Å and 1 Rb at 3.19 to 3.26 Å", "Cl2": "1 Sn at 2.66 Å and 1 Bi at 2.75 Å (Sn–Cl–Bi 133°)", "Cl4": "2 Sn at 2.52 and 3.22 Å and 1 Rb at 3.23 Å"}, "lowest_mixture_of_other_formulas": [{"formula": "RbBi2Cl7", "space_group": "P-1", "share_of_atoms": 0.417, "formation_energy_eV_per_atom": -1.485, "structure_is_by_analogy": true}, {"formula": "RbSn2Cl5", "space_group": "I4/mcm", "share_of_atoms": 0.333, "formation_energy_eV_per_atom": -1.53, "structure_is_by_analogy": true}, {"formula": "SnCl2", "space_group": "Pnma", "share_of_atoms": 0.25, "formation_energy_eV_per_atom": -1.218, "structure_is_from": "the Materials Project"}], "energy_above_that_mixture_meV_per_atom": 57}, "structure": {"cell": {"a": 6.064, "b": 6.676, "c": 9.302, "alpha": 83.57, "beta": 86.81, "gamma": 90.15}, "sites": [["Rb", "1a", 0, 0, 0], ["Bi", "1b", 0, 0, 0.5], ["Sn", "2i", 0.5248, 0.508, 0.2455], ["Cl", "2i", 0.2348, 0.8368, 0.2885], ["Cl", "2i", 0.2557, 0.3447, 0.463], ["Cl", "2i", 0.2707, 0.865, 0.7146], ["Cl", "2i", 0.2492, 0.4, 0.0764]], "relaxed_in": "r²SCAN+rVV10", "before_relaxation": {"source": "a calculated one from the Alexandria database", "space_group": "P-1", "cell": {"a": 6.573, "b": 6.991, "c": 9.163, "alpha": 86.26, "beta": 87.93, "gamma": 87.64}, "sites": [["Rb", "1a", 0, 0, 0], ["Bi", "1b", 0, 0, 0.5], ["Sn", "2i", 0.4877, 0.4815, 0.2506], ["Cl", "2i", 0.2238, 0.8182, 0.2896], ["Cl", "2i", 0.2412, 0.3169, 0.4617], ["Cl", "2i", 0.2572, 0.8586, 0.7141], ["Cl", "2i", 0.2814, 0.3684, 0.044]]}}, "notes_on_the_results": {"notes": ["DFT reaches this structure both by itself and after a learned potential has taken the relaxation's first steps. No distortion of lower symmetry was looked for, except any that an order of spins or orbitals brings, so the crystal may be unstable against one.", "The crystal's relaxation moved far from the starting structure.", "Through its 6 Cl, Bi shares corners with 6 Sn. Through its 5 Cl, Sn shares an edge with 1 Sn, and corners with 3 Bi. That count leaves out Rb.", "No moments survive from a start with parallel spins.", "The band gap is indirect, from the zone-boundary point k = (0, 0, 0.5) to the zone-boundary point k = (0.5, 0, 0.5). The least direct gap lies at the zone-boundary point k = (0.5, 0, 0.5). Here k is in the reciprocal axes of the conventional cell."], "on_the_method": {"known_error": "On compounds with a large volume per atom in our tests, it missed measured formation enthalpies by 0.06 eV per atom and volumes by 1.7% on average. Its competing phases and elements may have used any of our builds. Put on one zero, their energies agreed within 0.13 meV per atom in nine of ten, but about one magnetic run in fifty ended in another state."}}, "run_times": {"relaxation_and_ground_state": ["The learned potential PET-MAD, first guess at the structure, which DFT may not use (12 atoms): 13 s on 4 vCPUs (AMD EPYC).", "r²SCAN+rVV10 single point, 2 runs (12 atoms, 24 k-points, spin-polarised): 4 to 11 s each on 16 vCPUs.", "r²SCAN+rVV10 single point (12 atoms, 18 k-points): 13 s on 4 vCPUs (Intel Xeon).", "r²SCAN+rVV10 relaxation, 4 runs (12 atoms): from 4 s (18 k-points, 2 steps) to 8 s (108 k-points, 2 steps) on 16 vCPUs, summing to 27 s.", "r²SCAN+rVV10 single point with band energies, 3 runs (12 atoms, 24 k-points): from 8 s (bands at 45 k-points) to 9 s (bands at 66 k-points) on 16 vCPUs (Intel Xeon), summing to 26 s.", "r²SCAN+rVV10+SOC single point with band energies, 2 runs (12 atoms, 18 k-points): 13 s (bands at 13 k-points) and 21 s (with a search for the band edges over many further k-points) on 16 vCPUs (Intel Xeon).", "Together these used 29 vCPU-minutes."]}}